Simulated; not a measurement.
{"property": "hyperfine couplings of a paramagnetic defect, as ESR and ENDOR would see them", "host": "4H-SiC", "formula": "SiC", "defect": "Cl on a site of C", "symbol": "Cl_C", "charge": 2, "spin_S": "1/2", "lies_on": "the hexagonal site of C", "method": "Every coupling is calculated by DFT, and not measured, in the plane-wave PAW program VASP 6.6.1 (a patched build), with the tensors as in Szász, Hornos, Marsman and Gali (Phys. Rev. B 88, 075202). Each is under its method's name: the screened hybrid HSE06; DD-PBE0, an unscreened hybrid with a share of 1/ε∞ = 0.151 of exact exchange (with ε∞ from r²SCAN in our DFT code); the meta-GGA r²SCAN; or the GGA PBEsol. With less exact exchange a trapped carrier tends to spread further. The cell has 160 sites, on r²SCAN's lattice from our DFT code, with the Γ point alone, a cutoff of 400 eV and the PAW files C, Cl_GW and Si_GW. The starting structure and the spin came from an earlier search over sites, shapes and spins, in r²SCAN and HSE06 in our DFT code. HSE06 relaxed it at that spin, aiming at forces under 0.05 eV/Å. Each method was then made self-consistent at that one structure and spin, from HSE06's orbitals. To show the one k-point's error, which is probably smaller in the hybrids, PBEsol was also run on a 2×2×2 Monkhorst–Pack mesh. The contact term includes VASP's perturbative term for the core's polarisation at C, which VASP finds with a GGA's potential in every method. It leaves out the frozen core's polarisation at Cl and Si. The calculation is scalar-relativistic, with no spin–orbit coupling, and so has no g shift and no orbital term. It has no vibrations either. Nuclear spins, moments and abundances are from EasySpin's table, after Stone (IAEA INDC(NDS)-0658 and 0650).", "lab_check": "For nuclei other than transition-metal guests' own, the method passed its check against 73 measured couplings of 45 centres: HSE06's median error in a coupling's size was 7%, with 65 within 30%. DD-PBE0's was 7%, r²SCAN's 10% and PBEsol's 19%. HSE06's median error in 16 measured quadrupole couplings' sizes was 8%, and 58 of 71 centres had the point group of their source's model. Signs weren't checked, and many of the measured values were read from abstracts or from others' tables. Another 8 measured centres have no finished calculation.", "known_error": "In tests in HSE06 on a few centres, the largest coupling of the atom with the most spin changed by up to 7% in a cell twice as large (5 centres, in SiC, AlN, Si₃N₄ and HfO₂), by up to 3% with a higher cutoff and finer grids (9 centres), and by under 1% when relaxed further (10). In the first two of those tests, weaker couplings changed by up to 11% and 6%. All of those were at the Γ point. For five more centres in smaller cells of InGaZnO₄, In₂O₃ and ZnO, three of them at a mean-value point, the higher cutoff and finer grids changed none by over 4%. In narrower gaps the spin reaches further, and the errors are larger: for Se⁺ in Si, in PBEsol, 512 sites on a mesh changed the nearest Si's coupling by about 20%, and a weaker one by over a factor of two. Each PAW file was tested on a few small radicals or free ions, against all-electron X2C in PySCF in the same functional, with the coupling's operator by our own code. Each isotope below has VASP's error in a for the worst test with s-like spin, and for the worst with pure p or d spin, whose a comes from polarisation alone, where there was such a test. Those errors are percentages of the all-electron HSE06 value, and a positive one lies on the side away from zero. With p or d spin, much of r²SCAN's and PBEsol's difference from HSE06 in a is this error in the core's treatment, so b and the atoms' spins compare the functionals more fairly. The field gradients weren't tested in that way. Quadrupole couplings of B, Zn, Ga, Ge and In may be somewhat off. Searching 61 defects again, with three times the random moves, found a lower state at 7 of their 183 stable charges (4%).", "definitions": "Couplings are for H = S·A·I, with the state's whole spin S, and include the sign of the isotope's magnetic moment. The isotropic part a is the contact term. The axial part b is half of the dipolar principal value of largest size, so an axial tensor has a + 2b along its axis and a − b across it. At g = 2, 28.0 MHz splits a line by 1 mT. Vzz is the electric field gradient's principal value of largest size, and η is |Vxx − Vyy|/|Vzz|. In the methods other than HSE06, b and Vzz are from the principal values whose axes lie nearest to HSE06's. An atom's spin is the net spin, in electrons, of all the space that is nearer to it than to any other atom, so a vacancy's is shared among its neighbours. The parts by angular momentum are those within its PAW sphere, which misses much of a diffuse orbital and can take in some of a neighbour's. Places are in Å from the defect's middle. They and the axes are in the Cartesian frame of the primitive cell below. A small v is a vacancy.", "structure_in_HSE06": {"in_words": "One Cl lies on a 4-fold site of C, with 4 Si at 2.26 to 2.50 Å.", "atoms_as_element_x_y_z_spin": ["Cl 0.00 0.00 0.00 0.02", "Si -1.84 -1.07 0.75 0.02", "Si 1.85 -1.07 0.75 0.02", "Si 0.00 0.00 -2.27 0.00", "Si 0.00 2.36 0.84 0.32"]}, "spin_on_all_atoms_by_element": {"HSE06": {"C": 0.27, "Cl": 0.02, "Si": 0.71}, "DD-PBE0": {"C": 0.27, "Cl": 0.02, "Si": 0.71}, "r²SCAN": {"C": 0.27, "Cl": 0.02, "Si": 0.71}, "PBEsol": {"C": 0.29, "Cl": 0.02, "Si": 0.69}, "PBEsol on the mesh": {"C": 0.31, "Cl": 0.02, "Si": 0.67}}, "isotopes": {"³⁵Cl": {"I": "3/2", "γ/2π_MHz/T": 4.177, "Q_barn": -0.0817, "natural_abundance_percent": 75.78, "tests_on_radicals": {"with s-like spin": {"all_electron_a_in_HSE06_MHz": 75.1, "VASP's_error_percent": {"HSE06": 2, "r²SCAN": -10, "PBEsol": 9}}, "with pure p spin": {"all_electron_a_in_HSE06_MHz": -17.0, "VASP's_error_percent": {"HSE06": -28, "r²SCAN": 82, "PBEsol": -97}}, "VASP's_error_in_b_in_HSE06_percent": 0}}, "²⁹Si": {"I": "1/2", "γ/2π_MHz/T": -8.465, "natural_abundance_percent": 4.6832, "tests_on_radicals": {"with s-like spin": {"all_electron_a_in_HSE06_MHz": -416, "VASP's_error_percent": {"HSE06": 1, "r²SCAN": -5, "PBEsol": 2}}, "with pure p spin": {"all_electron_a_in_HSE06_MHz": -145, "VASP's_error_percent": {"HSE06": 3, "r²SCAN": -15, "PBEsol": 8}}, "VASP's_error_in_b_in_HSE06_percent": -1}}, "¹³C": {"I": "1/2", "γ/2π_MHz/T": 10.708, "natural_abundance_percent": 1.07, "tests_on_radicals": {"with s-like spin": {"all_electron_a_in_HSE06_MHz": 288, "VASP's_error_percent": {"HSE06": 1, "r²SCAN": 9, "PBEsol": 5}}, "with pure p spin": {"all_electron_a_in_HSE06_MHz": 83.2, "VASP's_error_percent": {"HSE06": 5, "r²SCAN": 40, "PBEsol": 19}}, "VASP's_error_in_b_in_HSE06_percent": 3}}}, "about_the_shells": "No symmetry was imposed on the runs. The approximate point group has those of the crystal's operations that keep the nearby atoms within 0.07 Å (0.2 Å in a flexible network, if its bonds match), and the main spins and their couplings within 15%, in HSE06 or on a mesh if one was run. Spins and tensors are averaged over it, since the supercell and its k-point often have less symmetry than the defect. Where they split like nuclei by more than that, the group found is too low. A shell is the nuclei of one element that lie about as far from the defect's middle and whose principal values match within about 5% of the largest, by symmetry or by chance. Its values are their mean, and its place, neighbours and axis are those of one of them. Only the defect's own atoms, those with the most spin and the most strongly coupled are given, and none that lies nearly as close to the defect's image in the next cell. The values are for one frozen structure, whose spin can be gathered on fewer atoms than ESR finds. A real centre that hops or tunnels between like distortions shows their average, and one on another of the host's sites may differ.", "approximate_point_group": "Cs", "shells": [{"nucleus": "³⁵Cl", "count": 1, "role": "the defect's own", "place_Å": "0.00 0.00 0.00", "from_the_nearest_atom_with_the_most_spin_Å": 2.5, "neighbours": "4 Si at 2.26 to 2.50 Å", "spin_on_each_atom": {"HSE06": 0.02, "DD-PBE0": 0.02, "r²SCAN": 0.019, "PBEsol": 0.021, "PBEsol on the mesh": 0.02}, "spin_in_its_sphere_in_HSE06": {"s": 0.007, "p": 0.005, "d": 0.002}, "isotropic_a_MHz": {"HSE06": 66.9, "DD-PBE0": 70.8, "r²SCAN": 64.2, "PBEsol": 79.3, "PBEsol on the mesh": 70.6}, "axial_b_MHz": {"HSE06": 1.78, "DD-PBE0": 1.78, "r²SCAN": 1.72, "PBEsol": 1.75, "PBEsol on the mesh": 1.52}, "principal_values_in_HSE06_MHz": [70.4, 65.4, 64.8], "axis_of_b_in_HSE06": "0.00 0.42 0.91", "quadrupole_coupling_eQVzz/h_MHz": {"HSE06": 13.4, "DD-PBE0": 13.2, "r²SCAN": 13.1, "PBEsol": 12.3, "PBEsol on the mesh": 12.0}, "η_in_HSE06": 0.11}, {"nucleus": "²⁹Si", "count": 1, "role": "the one with the most spin in HSE06", "place_Å": "0.00 2.36 0.84", "neighbours": "3 C at 1.83 Å, 1 Cl at 2.50 Å and 3 Si at 2.62 to 2.63 Å", "spin_on_each_atom": {"HSE06": 0.316, "DD-PBE0": 0.297, "r²SCAN": 0.315, "PBEsol": 0.245, "PBEsol on the mesh": 0.255}, "spin_in_its_sphere_in_HSE06": {"s": 0.016, "p": 0.135, "d": 0.013}, "isotropic_a_MHz": {"HSE06": -123, "DD-PBE0": -111, "r²SCAN": -140, "PBEsol": -91.4, "PBEsol on the mesh": -96.6}, "axial_b_MHz": {"HSE06": -46.0, "DD-PBE0": -43.6, "r²SCAN": -44.7, "PBEsol": -36.7, "PBEsol on the mesh": -38.2}, "principal_values_in_HSE06_MHz": [-215, -76.7, -76.6], "axis_of_b_in_HSE06": "0.00 0.94 0.34"}, {"nucleus": "¹³C", "count": 1, "place_Å": "0.00 1.77 2.57", "from_the_nearest_atom_with_the_most_spin_Å": 1.83, "neighbours": "4 Si at 1.83 to 1.91 Å", "spin_on_each_atom": {"HSE06": 0.029, "DD-PBE0": 0.028, "r²SCAN": 0.027, "PBEsol": 0.027, "PBEsol on the mesh": 0.028}, "spin_in_its_sphere_in_HSE06": {"s": 0.003, "p": 0.002}, "isotropic_a_MHz": {"HSE06": 26.7, "DD-PBE0": 26.1, "r²SCAN": 29.9, "PBEsol": 24.1, "PBEsol on the mesh": 20.9}, "core's_part_of_a_in_HSE06_MHz": 0.2, "axial_b_MHz": {"HSE06": 1.67, "DD-PBE0": 1.56, "r²SCAN": 1.68, "PBEsol": 1.36, "PBEsol on the mesh": 1.57}, "principal_values_in_HSE06_MHz": [30.0, 25.1, 24.9], "axis_of_b_in_HSE06": "0.00 0.98 -0.21"}, {"nucleus": "²⁹Si", "count": 2, "place_Å": "-1.54 4.47 0.64", "from_the_nearest_atom_with_the_most_spin_Å": 2.62, "neighbours": "4 C at 1.88 to 1.90 Å and 1 Si at 2.62 Å", "spin_on_each_atom": {"HSE06": 0.051, "DD-PBE0": 0.049, "r²SCAN": 0.048, "PBEsol": 0.043, "PBEsol on the mesh": 0.043}, "spin_in_its_sphere_in_HSE06": {"s": 0.003, "p": 0.001, "d": 0.013}, "isotropic_a_MHz": {"HSE06": -25.2, "DD-PBE0": -25.7, "PBEsol": -27.3, "PBEsol on the mesh": -21.4}, "axial_b_MHz": {"HSE06": -1.04, "DD-PBE0": -1.05, "r²SCAN": -0.92, "PBEsol": -1.06, "PBEsol on the mesh": -1.04}, "principal_values_in_HSE06_MHz": [-27.3, -24.3, -24.1], "axis_of_b_in_HSE06": "0.87 -0.11 0.47"}, {"nucleus": "¹³C", "count": 3, "place_Å": "-0.01 3.56 5.05", "from_the_nearest_atom_with_the_most_spin_Å": 4.38, "neighbours": "4 Si at 1.88 to 1.89 Å", "spin_on_each_atom": {"HSE06": 0.014, "DD-PBE0": 0.014, "r²SCAN": 0.014, "PBEsol": 0.013, "PBEsol on the mesh": 0.015}, "spin_in_its_sphere_in_HSE06": {"s": 0.003, "p": 0.006}, "isotropic_a_MHz": {"HSE06": 23.2, "DD-PBE0": 23.1, "r²SCAN": 23.0, "PBEsol": 22.7, "PBEsol on the mesh": 20.4}, "core's_part_of_a_in_HSE06_MHz": -0.7, "axial_b_MHz": {"HSE06": 1.25, "DD-PBE0": 1.2, "r²SCAN": 1.23, "PBEsol": 1.07, "PBEsol on the mesh": 1.28}, "principal_values_in_HSE06_MHz": [25.7, 22.0, 21.9], "axis_of_b_in_HSE06": "0.00 0.07 1.00"}, {"nucleus": "²⁹Si", "count": 2, "place_Å": "-3.09 1.78 0.63", "from_the_nearest_atom_with_the_most_spin_Å": 3.15, "neighbours": "4 C at 1.87 to 1.90 Å", "spin_on_each_atom": {"HSE06": 0.014, "DD-PBE0": 0.014, "r²SCAN": 0.014, "PBEsol": 0.015, "PBEsol on the mesh": 0.014}, "spin_in_its_sphere_in_HSE06": {"s": 0.002, "p": 0.004, "d": 0.002}, "isotropic_a_MHz": {"PBEsol": -23.8, "PBEsol on the mesh": -16.9}, "axial_b_MHz": {"HSE06": -1.4, "DD-PBE0": -1.42, "r²SCAN": -1.51, "PBEsol": -1.4, "PBEsol on the mesh": -1.32}, "principal_values_in_HSE06_MHz": [-23.3, -19.2, -19.0], "axis_of_b_in_HSE06": "-0.48 0.02 0.88"}, {"nucleus": "¹³C", "count": 2, "place_Å": "-1.58 2.68 -0.02", "from_the_nearest_atom_with_the_most_spin_Å": 1.83, "neighbours": "4 Si at 1.83 to 1.90 Å", "spin_on_each_atom": {"HSE06": 0.027, "DD-PBE0": 0.026, "r²SCAN": 0.026, "PBEsol": 0.025, "PBEsol on the mesh": 0.027}, "spin_in_its_sphere_in_HSE06": {"s": 0.002, "p": 0.005}, "isotropic_a_MHz": {"HSE06": 15.1, "DD-PBE0": 14.4, "r²SCAN": 18.7, "PBEsol": 12.2, "PBEsol on the mesh": 12.9}, "core's_part_of_a_in_HSE06_MHz": -0.82, "axial_b_MHz": {"HSE06": 2.32, "DD-PBE0": 2.21, "r²SCAN": 2.4, "PBEsol": 1.93, "PBEsol on the mesh": 2.15}, "principal_values_in_HSE06_MHz": [19.8, 12.9, 12.8], "axis_of_b_in_HSE06": "0.51 0.61 0.60"}, {"nucleus": "²⁹Si", "count": 1, "caution": "Some of these results are doubtful; see the notes after them.", "place_Å": "0.00 3.59 3.16", "from_the_nearest_atom_with_the_most_spin_Å": 2.63, "neighbours": "4 C at 1.89 to 1.91 Å and 1 Si at 2.63 Å", "spin_on_each_atom": {"HSE06": 0.052, "DD-PBE0": 0.05, "r²SCAN": 0.05, "PBEsol": 0.044, "PBEsol on the mesh": 0.045}, "spin_in_its_sphere_in_HSE06": {"p": 0.001, "d": 0.015}, "isotropic_a_MHz": {"HSE06": -1.48, "DD-PBE0": -1.15, "r²SCAN": 1.59, "PBEsol": -1.99, "PBEsol on the mesh": -4.85}, "axial_b_MHz": {"HSE06": -1.25, "DD-PBE0": -1.29, "r²SCAN": -1.13, "PBEsol": -1.33, "PBEsol on the mesh": -1.22}, "principal_values_in_HSE06_MHz": [-3.98, -0.25, -0.22], "axis_of_b_in_HSE06": "0.00 -0.16 0.99", "notes_on_the_results": {"caution": ["Between the one k-point and the mesh, PBEsol differs by over a third in this shell's largest hyperfine coupling, so every method is rough there."]}}], "agreement_between_methods": {"about": "Each is against HSE06. The overlap is 1 − Σ|s − s′|/Σ(|s| + |s′|) over all atoms, and is 1 where their spins are the same. The counts and the mean are over the shells above that have a principal value of 5 MHz or more in HSE06, and the mean is of the changes' sizes, in the principal value whose axis lies nearest to that of HSE06's largest.", "DD-PBE0": {"overlap_of_the_atoms'_spins": 0.97, "shells_with_the_same_sign_of_a": "7 of 7", "same_strongest_shell": true, "mean_change_in_the_largest_principal_value_percent": 4}, "r²SCAN": {"overlap_of_the_atoms'_spins": 0.98, "shells_with_the_same_sign_of_a": "7 of 7", "same_strongest_shell": true, "mean_change_in_the_largest_principal_value_percent": 8}, "PBEsol": {"overlap_of_the_atoms'_spins": 0.89, "shells_with_the_same_sign_of_a": "7 of 7", "same_strongest_shell": true, "mean_change_in_the_largest_principal_value_percent": 14}}, "host_crystal": {"space_group": "P6_3mc", "primitive_cell_Å": ["3.0779 0.0000 0.0000", "-1.5390 2.6655 0.0000", "0.0000 0.0000 10.0772"], "supercell_matrix": [[0, 4, 0], [2, -1, -1], [-5, -2, 0]], "nearest_image_Å": 12.3}, "run_times": ["a rough start in PBEsol or PBEsol+U, an HSE06 relaxation, and the couplings in HSE06 and then in the three other methods, and in PBEsol on a mesh, in VASP (160 atoms): 2,038 s on 16 vCPUs (Intel Xeon)."]}